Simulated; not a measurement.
{"formula": "NiTc2O8", "space_group": "P-3m1", "property": "magnetic ground state among collinear orders", "method": {"name": "r²SCAN+U+rVV10 (U = 2.4 eV on Ni)", "program": "dft", "known_error": "On oxides and halides with a U in our tests, it told rightly whether a magnet has a net moment or is an antiferromagnet in 158 of 184, missed measured ordered moments by 0.3 μB on average, and gave an order to 10 of 11 that really have none. Its competing phases and elements may have used any of our builds. Put on one zero, their energies agreed within 0.13 meV per atom in nine of ten, but about one magnetic run in fifty ended in another state."}, "notes": ["The moments are spins alone, and a site's is that within a sphere whose radius is about 0.4 of its atom's shortest bond.", "In our tests on oxides of divalent Mn or Ni, the gap in r²SCAN with a U was mostly too narrow, by up to 1.8 eV."], "caution": "Some of these results are doubtful; see the notes after them.", "values": {"magnetic_order": "ferromagnetic", "kind_of_order_is_decided_in_this_method": false, "net_moment_μB_per_formula_unit": 2.0, "magnetisation_T": 0.14, "site_moments_μB": {"Ni": 1.71}, "list_of_orders": [{"order": "spins opposed in none of the Ni–Ni pairs at 5.64 Å and all at 5.94 Å", "energy_meV_per_magnetic_atom": 0.0}, {"order": "parallel spins", "energy_meV_per_magnetic_atom": 0}, {"order": "spins opposed in 1/3 of the Ni–Ni pairs at 5.64 Å and all at 5.94 Å", "energy_meV_per_magnetic_atom": 1.4}, {"order": "spins opposed in 2/3 of the Ni–Ni pairs at 5.64 Å and none at 5.94 Å", "energy_meV_per_magnetic_atom": 2.8}]}, "structure": {"cell": {"a": 5.638, "c": 5.945}, "sites": [["Ni", "1a", 0, 0, 0], ["Tc", "2d", "1/3", "2/3", 0.2897], ["O", "2d", "1/3", "2/3", 0.5743], ["O", "6i", 0.1672, 0.8328, 0.1952]], "relaxed_in": "r²SCAN+U+rVV10 (U = 2.4 eV on Ni)", "starting_structure": "a guess, made by putting other elements into another crystal's structure, and relaxing or resizing it with learned potentials"}, "ground_state": {"method": "r²SCAN+U+rVV10", "program": "dft", "energy_above_hull_meV_per_atom": 0}, "notes_on_the_results": {"notes": ["By their coarse meshes of k-points, the list's energies can be several meV off.", "The crystal's relaxation began in space group P-3 with 11 atoms in the primitive cell, and ended within 0.03 Å of the higher symmetry of space group P-3m1.", "The magnetic order is undecided, since the lowest states are too close to rank with confidence. One of them has opposed spins and no net moment, and the values are for another.", "This is the lowest state found from ten collinear starts. The list's distances and energies, per Ni, are from rougher runs with fewer k-points, on the structure relaxed from parallel spins. With the two compared states relaxed and with the full k-points, the best other state lies within 0.1 meV per Ni of it. The list leaves out further states, from +2.8 up."]}}